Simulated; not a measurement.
{"formula": "LiCoO2", "space_group": "R-3m", "property": "an insulator's gap by GW with its levels iterated, and r²SCAN's screening held", "method": {"name": "evGW₀, starting from the crystal as relaxed in r²SCAN+U (U = 2.3 eV on Co)", "program": "VASP 6.6.1; our DFT code", "as_run": ["evGW₀, by VASP on top of our DFT code's G₀W₀, on the structure that r²SCAN+U relaxed in our DFT code, without spin–orbit coupling or phonons. The levels in G are iterated, while the orbitals and the screening stay r²SCAN's."], "by_quantity": ["band gap, least direct gap: evGW₀"], "in_general": "The quasiparticle levels are put back into the Green's function until they reproduce themselves, while the orbitals and the screening stay r²SCAN's. That suits s and p semiconductors, and fails where r²SCAN's bands are poor. Spin–orbit coupling and phonons are left out. On nine simple solids it missed measured gaps, with phonons' effect removed, by 0.1 eV on average and 0.4 at worst. Our DFT code calculates the first step and VASP the further cycles. Our own scripts extrapolate the first step in plane waves and k-points, add the cycles' change, and interpolate onto denser bands."}, "notes": ["Convergence: the first step is our DFT code's, extrapolated in its k-mesh and basis. What the cycles add to it is VASP's, on 128 k-points with the screening cut off at 100 eV. The numerical error is about ±0.11 eV, its largest part from the first step's extrapolations."], "values": {"band_gap_by_evGW₀_in_eV": 3.41, "least_direct_gap_by_evGW₀_in_eV": 3.44}, "structure": {"cell": {"a": 2.807, "c": 14.002}, "sites": [["Li", "3a", 0, 0, 0], ["Co", "3b", 0, 0, 0.5], ["O", "6c", 0, 0, 0.2398]], "relaxed_in": "r²SCAN+U (U = 2.3 eV on Co)", "starting_structure": "a measured one from the Crystallography Open Database"}, "notes_on_the_results": {"notes": ["evGW₀, by VASP on top of our DFT code's G₀W₀, on the structure that r²SCAN+U relaxed in our DFT code, without spin–orbit coupling or phonons. The levels in G are iterated, while the orbitals and the screening stay r²SCAN's.", "Band gap by evGW₀: 3.41 eV, indirect, from a point near k = (0.15, 0.07, 1.36) to a point near k = (0.27, 0, 1.14). At their nearest, the two edges' k-points lie 0.28 Å⁻¹ apart. The least direct gap is 3.44 eV, at a point near k = (0.25, 0.01, 1.11). Other k-points, in another valley or along a flat band, lie so near an edge in energy that whether the gap is direct is too close to tell. Here k is in the reciprocal axes of the conventional cell.", "Between the two edge states r²SCAN gives a gap of 1.92 eV, one step of GW from it gives 2.95 and evGW₀ gives 3.41.", "One step keeps only the share Z of the correction, 0.68 at the top and 0.69 at the bottom, and iterating the levels restores part of the rest.", "If the gap lies between d levels of Co, it is among the least sure in GW, and two starts can differ by over 0.5 eV. "], "on_the_method": {"caveats": ["The numerical error is about ±0.11 eV, its largest part from the first step's extrapolations."], "uncertainty_of_the_calculation": {"band gap": "0.11 eV"}}}, "run_times": {"this_calculation": ["Our DFT code, G₀W₀@r²SCAN quasiparticle energies with their ground state, 6 runs (4 atoms): from 3 s (16 k-points, 88 bands, 100 eV screening cutoff) to 6.8 min (16 k-points, 1,079 bands, 600 eV screening cutoff) on 4 vCPUs (Intel Xeon), summing to 12 min.", "Our DFT code, r²SCAN+U single point with band energies (4 atoms, 1,323 k-points, bands at 23 k-points): 3 s on 4 vCPUs (Intel Xeon)."]}}